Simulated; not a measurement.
{"formula": "MoS2", "space_group": "P6_3/mmc", "property": "point defect", "of": {"defect": "Se on S's site"}, "method": {"name": "HSE06 supercell at one k-point, with the atoms relaxed from where r²SCAN+rVV10 left them after a search in PBEsol, and corrected for its size, with r²SCAN+rVV10's changes of energy in a larger supercell of 114 atoms", "program": "VASP 6.6.1, with our DFT code for the band gap and the permittivities, and pydefect 0.10.1 for the correction", "known_error": "This sort of defect wasn't checked systematically, but donors' levels deeper than 0.1 eV were 0.3 eV from measured ones on average, and anion vacancies' 0.5 eV; those tests had no larger supercell and no relaxation in the hybrid. This method failed a later check on impurities of many sorts, though it would have passed without the cases in Ge. It missed 11 of 52 measured levels, and we allowed at most a fifth. With each missed one put at a band edge, it was off by 17% of the gap on average, and a guess of mid-gap by 24%. That leaves out 54 more, which it hadn't settled or hadn't been run for. Of the 33 in hosts other than Ge it missed 2, and was off by 9%, against that guess's 24%."}, "notes": ["Charges from +2 to −2 were calculated, in a supercell of 54 atoms whose images lie 9.5 Å apart. There, at one mean-value k-point, away from Γ, VASP relaxed 14 defect structures with PBEsol, and then, with r²SCAN+rVV10, the best at each charge that the defect held. A relaxation stops, often at its first step in the second functional, once it is predicted to gain under 4 meV more in the first or 8 meV in the second, and that gain is counted. One that runs out of steps may have up to 50 meV left. The size correction (after Kumagai and Oba) uses a static permittivity of 5.8 to 14.8 by axis.", "An electron that might trap itself beside it wasn't sought. Only the nearest neighbours are listed, so longer bonds may be left out."], "caution": "The crystal's structure or ground state is in some doubt; see the notes after the results.", "structure": {"cell": {"a": 3.173, "c": 12.435}, "sites": [["Mo", "2c", "1/3", "2/3", 0.25], ["S", "4f", "1/3", "2/3", 0.6249]], "relaxed_in": "r²SCAN+rVV10", "starting_structure": "a measured one from the Crystallography Open Database"}, "values": {"host_band_gap_eV": 1.45, "stable_charges": [0], "transition_levels": []}, "ground_state": {"method": "r²SCAN+rVV10", "program": "our DFT code", "energy_above_hull_meV_per_atom": 0, "magnetic_order": "none"}, "notes_on_the_results": {"notes": ["VASP then relaxed the perfect cell and one of the defect's structures in HSE06, on the same lattice but without dispersion forces. The perfect cell's atoms moved by up to 0.02 Å, which gained 0.19 eV, and the defect's structures were given the same moves beforehand. The valence-band top is the perfect cell's highest level, moved by r²SCAN's step from its k-point to the true top. The gap of 1.45 eV is HSE06's by our DFT code on r²SCAN's structure, less the 0.02 eV by which relaxing narrowed it at the cell's k-point.", "With r²SCAN+rVV10, VASP also relaxed the states that are stable or nearly so in a larger supercell, of 114 atoms whose images lie 13.8 Å apart, and corrected them likewise. That changed their energies by 0.00 eV at 0. HSE06 wasn't run in that cell, and its energies at those charges are given the same changes.", "The defect is neutral at every Fermi level, with no level found in the gap. No positive state was found to be stable in the gap. No negative state was found to be stable in the gap.", "Counting from the valence-band top, the study from r²SCAN+rVV10's energies, in HSE06's gap of 1.47 eV on r²SCAN's structure, has no level in the gap.", "At a charge of 0, it has 3 Mo at 2.51 Å, where S had 3 Mo at 2.39 Å.", "The defect's own relaxation in HSE06 gained 0.00 eV at 0.", "The remaining notes are on the crystal's structure and ground state.", "At its size, the gap in r²SCAN+rVV10 is typically 20 to 40% too narrow, by our tests, and can be under half the real one."]}, "run_times": {"this_property": ["Our DFT code, r²SCAN single point, 2 runs (6 atoms): 4 s (98 k-points) and 9 s (432 k-points) on 4 vCPUs (Intel Xeon).", "Our DFT code, r²SCAN single point with band energies, 4 runs (6 atoms): from 7 s (98 k-points, bands at 8 k-points) to 11 s (98 k-points, bands at 79 k-points) on 4 vCPUs (Intel Xeon), summing to 34 s.", "Our DFT code, HSE06 single point with band energies (6 atoms, 243 k-points, bands at 4 k-points): 47 s on 16 vCPUs (Intel Xeon).", "Our DFT code, r²SCAN DFPT Γ-point phonons, permittivity and Born charges with their ground state (6 atoms, 243 k-points, 243-point k-mesh for the density and further k-points of its own for the field's response): 12 s on 16 vCPUs (Intel Xeon).", "pydefect, finite-size charge corrections, 13 runs: 2 s each on 4 vCPUs (Intel Xeon), summing to 26 s.", "Its runs, timed or not, include those on the perfect crystal, and the semilocal search for the defect's structures."]}}